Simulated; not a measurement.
{"formula": "RbAmS2", "space_group": "P6_3/mmc", "property": "band gap", "method": {"name": "HSE06, without phonons or spin–orbit coupling", "program": "our DFT code", "known_error": "We have no test on such magnets, and in our tests on four magnetic dioxides of actinides HSE06 missed the measured gap by 0.3 eV on average."}, "notes": ["The least direct gap is taken within one spin.", "With americium this gap may depend on the code: in our one test, of its diiodide, VASP's was 0.4 eV narrower than our DFT code's.", "HSE06 with spin–orbit coupling isn't set up here for magnets.", "Spin–orbit coupling, which is left out, splits a partly filled f shell, and may change this gap markedly.", "The remaining notes are on the crystal's structure and ground state.", "Nearly all the compounds of Am from which the hull is built are copies of like elements' compounds, so a missing competing phase is likelier than usual.", "A partly filled 5f shell has several states in r²SCAN, and a calculation can end in one that is up to 0.1 eV per atom above the lowest, with another gap and another ranking of the magnetic orders. In our tests against measurement, r²SCAN bound trivalent americium too weakly, by about 0.8 eV for each Am atom, and tetravalent by 0.4. So it can make americium divalent where it really isn't.", "The ground state's moments on americium are the spins alone, without the orbital moments that spin–orbit coupling brings. In trivalent americium, the usual kind, the orbital moment cancels the spin, so americium may really have no moment.", "r²SCAN puts the filled 5f levels of americium too high and the empty ones too low, which can close a gap, and then makes its magnetic order unreliable.", "r²SCAN+rVV10 can give a metal moments that are too large, or that the real one lacks, and can choose the wrong order."], "caution": "The crystal's structure or ground state is in some doubt; see the notes after the results.", "values": {"band_gap_eV": 1.44, "gap_type": "indirect", "valence_top_at": "Γ", "conduction_bottom_at": "K", "least_direct_gap_eV": 2.03, "least_direct_gap_at": "Γ", "band_gap_with_spin_orbit_eV": null}, "structure": {"cell": {"a": 4.164, "c": 15.044}, "sites": [["Rb", "2c", "1/3", "2/3", 0.25], ["Am", "2a", 0, 0, 0], ["S", "4f", "1/3", "2/3", 0.5965]], "relaxed_in": "r²SCAN+rVV10", "starting_structure": "a guess, made by putting other elements into another crystal's structure, with its cell estimated from like compounds, by learned potentials and a fit to DFT's volumes"}, "ground_state": {"method": "r²SCAN+rVV10", "program": "our DFT code", "energy_above_hull_meV_per_atom": 0, "band_gap_eV": 0.0, "band_gap_with_spin_orbit_eV": 0.0, "magnetic_order": "ferromagnetic", "kind_of_order_is_decided_in_this_method": false}, "notes_on_the_results": {"notes": ["Both edges belong to the majority spin.", "The structure was relaxed as a metal's, since r²SCAN+rVV10 leaves it no gap.", "The remaining notes are on the crystal's structure and ground state.", "The magnetic order is undecided, since the lowest states are too close to rank with confidence."]}, "run_times": {"this_property": ["Our DFT code, HSE06 single point with band energies (8 atoms, 98 k-points, bands at 4 k-points, spin-polarised): 5.2 min on 16 vCPUs (Intel Xeon).", "Our DFT code, HSE06 single point with band energies (8 atoms, 98 k-points, bands at 4 k-points, spin-polarised): 95 s on 32 vCPUs (Intel Xeon).", "Our DFT code, PBEsol+U single point, 2 runs (8 atoms, 16 k-points, spin-polarised): 13 to 63 s each on 4 vCPUs (Intel Xeon).", "Our DFT code, PBEsol+U search for the lowest filling of the orbitals (8 atoms, 16 k-points, spin-polarised, light settings): 2.6 min on 4 vCPUs (Intel Xeon).", "Together these used 2.5 vCPU-hours."]}}